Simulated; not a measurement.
{"formula": "ZnInGaO4", "space_group": "R3m", "property": "point defect", "of": {"defect": "As on Ga's site"}, "method": {"name": "HSE06 supercell at one k-point, with the atoms relaxed from where r²SCAN left them after a search in PBEsol, and corrected for its size, with r²SCAN's changes of energy in a larger supercell of 175 atoms", "program": "VASP 6.6.1, with our DFT code for the band gap and the permittivities, and pydefect 0.10.1 for the correction", "known_error": "This sort of defect wasn't checked systematically, but donors' levels deeper than 0.1 eV were 0.3 eV from measured ones on average, and anion vacancies' 0.5 eV; those tests had no larger supercell and no relaxation in the hybrid. This method failed a later check on impurities of many sorts, though it would have passed without the cases in Ge. It missed 11 of 52 measured levels, and we allowed at most a fifth. With each missed one put at a band edge, it was off by 17% of the gap on average, and a guess of mid-gap by 24%. That leaves out 54 more, which it hadn't settled or hadn't been run for. Of the 33 in hosts other than Ge it missed 2, and was off by 9%, against that guess's 24%."}, "notes": ["Charges from +2 to 0 were calculated, in a supercell of 63 atoms whose images lie 9.9 Å apart. There, at one mean-value k-point, away from Γ, VASP relaxed twelve defect structures with PBEsol, and then, with r²SCAN, the best at each charge that the defect held. A relaxation stops, often at its first step in the second functional, once it is predicted to gain under 4 meV more in the first or 8 meV in the second, and that gain is counted. One that runs out of steps may have up to 50 meV left. The size correction (after Kumagai and Oba) uses a static permittivity of 9.4 to 13.0 by axis.", "Only the nearest neighbours are listed, so longer bonds may be left out.", "The remaining notes are on the crystal's structure and ground state.", "The gap of an oxide of Zn, Cd, In or tetravalent Sn in r²SCAN is often half the real one."], "caution": "Some of these results are doubtful; see the notes after them.", "structure": {"cell": {"a": 3.311, "c": 25.764}, "sites": [["Zn", "3a", 0, 0, 0], ["In", "3a", 0, 0, 0.2157], ["Ga", "3a", 0, 0, 0.4316], ["O", "3a", 0, 0, 0.0977], ["O", "3a", 0, 0, 0.3553], ["O", "3a", 0, 0, 0.5074], ["O", "3a", 0, 0, 0.9235]], "relaxed_in": "r²SCAN", "starting_structure": "a calculated one from the Materials Project"}, "values": {"host_band_gap_eV": 3.03, "stable_charges": null, "transition_levels": [{"charges": "+2/0", "above_valence_band_eV": null, "below_conduction_band_eV": null}]}, "ground_state": {"method": "r²SCAN", "program": "our DFT code", "energy_above_hull_meV_per_atom": 22, "magnetic_order": "none"}, "notes_on_the_results": {"notes": ["VASP then relaxed the perfect cell and three of the defect's structures in HSE06, on the same lattice. The perfect cell's atoms moved by up to 0.02 Å, which gained 0.02 eV, and the defect's structures were given the same moves beforehand. The valence-band top is the perfect cell's highest level, moved by r²SCAN's step from its k-point to the true top. The gap of 3.03 eV is HSE06's by our DFT code on r²SCAN's structure, plus the 0.02 eV by which relaxing widened it at the cell's k-point.", "With r²SCAN, VASP also relaxed the states that are stable or nearly so in a larger supercell, of 175 atoms whose images lie 12.8 Å apart, and corrected them likewise. That changed their energies by +0.03 eV at +2 and 0.00 eV at 0. HSE06 wasn't run in that cell, and its energies at those charges are given the same changes.", "As the Fermi level rises through the gap, the defect's charge seems to go from +2 to 0. (+2/0) isn't settled: at a charge of +1, the search for a trapped electron found only one that has at most a quarter of its orbital on any one atom, and whose depth this method can't give. Such a carrier can still be a small polaron that one atom shares with its neighbours. By r²SCAN or r²SCAN+rVV10, with the self-interaction taken out, most that we examined had over two thirds of their orbital on seven atoms. Whatever that state's energy, the charges +2 and 0 cross 2.67 eV above the valence-band top and 0.36 eV below the conduction-band bottom. The charge of 0 may not be stable at all, since the state at a charge of +1 may lie lower. No negative state was found to be stable in the gap.", "Counting from the valence-band top, the study from r²SCAN's energies, in HSE06's gap of 3.01 eV on r²SCAN's structure, has (+2/0) unsettled at 2.57 eV. Not all of that study's levels are settled.", "At a charge of +2, it has 5 O at 1.76 to 1.84 Å, where Ga had 5 O at 1.91 to 1.97 Å. At a charge of 0, it has 5 O at 1.98 to 2.05 Å, where Ga had 5 O at 1.91 to 1.97 Å.", "The defect's own relaxation in HSE06 gained 0.01 eV at +2 and 0.02 eV at 0.", "No run was made at a negative charge, since the search stops where PBEsol shows no level of the defect's own for more electrons, so such a state isn't ruled out.", "These further numbers aren't settled. A state at a charge of +1 isn't counted, since a carrier is held only weakly or loosely, and a distortion that wasn't calculated might trap it. If it is counted, then by HSE06's own states, at +2, +1 and 0, the metastable (+2/+1) lies 0.16 eV below the conduction-band bottom, and the uncounted state at a charge of +1 misses being stable by 0.20 eV.", "HSE06 often makes so wide a gap too narrow, by a few tenths of an eV or, in the widest, by over 2 eV, so levels may lie further from one edge or both than is given, and one just inside the true gap may be missed.", "No functional gave this defect settled charges or levels, so there are none to compare.", "Across a series of dopants on Ga's site in this crystal, r²SCAN and HSE06 agree on the trend of the levels that both give as values. Among 9 dopants, 36 pairs of those levels have the same charges and lie at least 5% of the gap apart in some functional, and both put 36 of these pairs in the same order. That leaves out any level that one of them doesn't settle, on which they may agree less. On whether a dopant can turn positive, negative, both or neither anywhere in the gap, they agree for 14 of the 14 whose stable charges both give. DD-RSH-CAM has too few of those levels to be compared."]}, "run_times": {"this_property": ["Our DFT code, r²SCAN single point (7 atoms, 121 k-points): 4 s on 4 vCPUs (AMD EPYC).", "Our DFT code, HSE06 single point with band energies (7 atoms, 121 k-points, bands at 3 k-points): 31 s on 16 vCPUs (AMD EPYC).", "Our DFT code, r²SCAN single point with band energies (7 atoms, 432 k-points, bands at 4 k-points): 5 s on 4 vCPUs (AMD EPYC).", "Our DFT code, r²SCAN DFPT Γ-point phonons, permittivity and Born charges with their ground state (7 atoms, 256 k-points, further k-points of its own for the field's response): 15 s on 16 vCPUs (AMD EPYC).", "pydefect, finite-size charge corrections, 15 runs: 1 to 4 s each on 4 vCPUs, summing to 32 s.", "Its runs, timed or not, include those on the perfect crystal, and the semilocal search for the defect's structures."]}}